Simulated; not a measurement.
{"formula": "Bi5Se8", "space_group": "F-43m", "property": "Bader charges", "method": {"name": "r²SCAN+rVV10, with Bader's analysis of the density", "program": "our DFT code", "known_error": "In our tests on over 100 crystals, our DFT code's and VASP's mean charges of an element differed by 0.01 e in the median, and by about 0.3 e at most, in perchlorates, where our DFT code's match a calculation with all the electrons."}, "notes": ["Sites are numbered by element in the order of the structure's list, and are given only where an element's atoms differ by 0.05 e or more.", "A Bader charge is not an oxidation state: in a salt it's usually smaller, and in an alloy it also counts how the atoms share the space.", "Our own script averages the atoms' charges, and gives any maximum of the density on a bond between two like atoms of a non-metal or metalloid to those atoms.", "Electrons between the atoms, as in an electride, count as an atom's unless the density has a maximum there.", "The values leave out spin–orbit coupling."], "values": {"mean_charges_e": {"Bi": 1.14, "Se": -0.71}, "charges_of_unlike_sites_e": {"Se1": -0.75, "Se2": -0.68}, "mean_basin_volumes_Å3": {"Bi": 25.1, "Se": 37.6}}, "structure": {"cell": {"a": 11.97}, "sites": [["Bi", "4a", 0, 0, 0], ["Bi", "16e", 0.3839, 0.3839, 0.3839], ["Se", "16e", 0.1309, 0.1309, 0.1309], ["Se", "16e", 0.6215, 0.6215, 0.6215]], "relaxed_in": "r²SCAN+rVV10", "starting_structure": "a calculated one from the Alexandria database"}, "ground_state": {"method": "r²SCAN+rVV10", "program": "our DFT code", "energy_above_hull_meV_per_atom": 115, "magnetic_order": "none"}, "run_times": {"this_property": ["Our DFT code, r²SCAN+rVV10 single point with Bader charges (13 atoms, 6×6×6 k-mesh): 39 s on 4 vCPUs (AMD EPYC)."]}}